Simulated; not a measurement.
{"formula": "C8H22N2O7", "space_group": "P2_1", "property": "band gap", "method": {"name": "HSE06, without phonons or spin–orbit coupling, but for the values that name the coupling", "program": "dft", "known_error": "In our tests on crystals of molecules or rare-gas atoms, HSE06's gap was 2 to 4.6 eV narrower than our G₀W₀'s and 3.8 narrower than one measured band gap, though 0.3 above one edge of absorption."}, "notes": ["Coordinates of k are in the reciprocal axes of the conventional cell."], "structure": {"cell": {"a": 4.695, "b": 15.624, "c": 8.568, "beta": 102.78}, "sites": [["C", "2a", 0.0168, 0, 0.1777], ["C", "2a", 0.0357, 0.3756, 0.0088], ["C", "2a", 0.067, 0.558, 0.9686], ["C", "2a", 0.0763, 0.5395, 0.6789], ["C", "2a", 0.1171, 0.4106, 0.86], ["C", "2a", 0.1897, 0.2563, 0.3118], ["C", "2a", 0.2023, 0.3535, 0.2962], ["C", "2a", 0.4472, 0.3916, 0.4248], ["H", "2a", -0.0056, 0.3796, 0.313], ["H", "2a", 0.0293, 0.2884, 0.7634], ["H", "2a", 0.0107, 0.123, 0.0622], ["H", "2a", -0.0025, 0.2325, 0.2263], ["H", "2a", 0.0453, 0.0986, 0.3543], ["H", "2a", 0.026, 0.037, 0.9317], ["H", "2a", 0.0306, 0.4979, 0.5744], ["H", "2a", 0.1392, 0.3574, 0.6418], ["H", "2a", 0.1665, 0.2406, 0.4326], ["H", "2a", 0.2124, 0.8617, 0.3293], ["H", "2a", 0.1284, 0.1247, 0.6526], ["H", "2a", 0.2546, 0.9914, 0.2074], ["H", "2a", 0.3045, 0.5607, 0.0107], ["H", "2a", 0.296, 0.6883, 0.5168], ["H", "2a", 0.3091, 0.5552, 0.7077], ["H", "2a", 0.3715, 0.652, 0.3641], ["H", "2a", 0.3544, 0.4137, 0.8771], ["H", "2a", 0.3389, 0.0449, 0.6773], ["H", "2a", 0.452, 0.3939, 0.1339], ["H", "2a", 0.3887, 0.1731, 0.8821], ["H", "2a", 0.4366, 0.2121, 0.1729], ["H", "2a", 0.4596, 0.7587, 0.0474], ["O", "2a", 0.2101, 0.6775, 0.4041], ["O", "2a", 0.2179, 0.8513, -0.0053], ["O", "2a", 0.3276, 0.1057, 0.7031], ["O", "2a", 0.3612, 0.9359, 0.6168], ["O", "2a", 0.3763, 0.2208, 0.9543], ["O", "2a", 0.4411, 0.3729, 0.5679], ["O", "2a", 0.4477, 0.2157, 0.2883], ["N", "2a", 0.008, 0.3506, 0.7252], ["N", "2a", 0.2454, 0.3781, 0.1406]], "relaxed_in": "r²SCAN+rVV10", "starting_structure": "a measured one from the Crystallography Open Database"}, "values": {"band_gap_eV": 6.49, "gap_type": "direct", "valence_top_at": "zone-boundary point k = (0.5, 0, −0.5)", "conduction_bottom_at": "zone-boundary point k = (0.5, 0, −0.5)", "least_direct_gap_eV": 6.49, "band_gap_with_spin_orbit_eV": 6.49}, "ground_state": {"method": "r²SCAN+rVV10", "program": "dft", "energy_above_hull_meV_per_atom": 88, "band_gap_eV": 5.25, "magnetic_order": "none"}, "notes_on_the_results": {"notes": ["The valence bands are as high at the zone-boundary point k = (0.5, 0, 0), to within 0.01 eV.", "Spin–orbit coupling doesn't change the gap in r²SCAN on this structure, and so is taken not to change HSE06's.", "The remaining notes are on the crystal's structure and ground state.", "Its volume ends 6% smaller than in the measured structure from which it began. The calculation leaves out thermal and zero-point expansion."]}, "run_times": {"this_property": ["HSE06 single point with band energies (78 atoms, 10 k-points, bands at 6 k-points): 41 s on 16 vCPUs (AMD EPYC).", "r²SCAN single point, 2 runs (78 atoms): 9 s (16 k-points) and 24 s (72 k-points) on 16 vCPUs (AMD EPYC).", "r²SCAN single point with band energies, 3 runs (78 atoms, 16 k-points): from 22 s (bands at 36 k-points) to 30 s (bands at 55 k-points) on 16 vCPUs (AMD EPYC), summing to 74 s.", "r²SCAN+SOC single point with band energies (78 atoms, 16 k-points, with a search for the band edges over many further k-points): 1.9 min on 16 vCPUs (AMD EPYC).", "Together these used 70 vCPU-minutes.", "Of these, the runs added for a study of the band edges with spin–orbit coupling (methods run: r²SCAN, r²SCAN+SOC) used 59 vCPU-minutes.", "A calculation may also rest on runs that weren't added for it."]}}